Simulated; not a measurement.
{"material": "amorphous Al₆₉Si₂₆B₅ oxide", "family": "silicate glasses and oxynitrides", "design": {"base": "Al", "second": "B", "second_percent": 5, "third": "Si", "third_percent": 26, "fourth": null, "fourth_percent": 0, "nitrogen": 0}, "nominal_atomic_percent": {"Al": 26.24, "B": 1.9, "O": 61.98, "Si": 9.89}, "method": "One cell of this glass, which learned potentials quenched from the melt and DFT then relaxed. One cell's values scatter about the glass's. Springs kept the hot anions from pairing. So fast a quench leaves more disorder than a real glass has, and the composition may really crystallise or unmix. VASP then calculated the cells in r²SCAN+rVV10 at one k-point, without spin. A cell counts as relaxed if no force is over 0.15 eV/Å. A learned potential proposes how the ions follow a strain or a field, and directions in which it slides are pinned. That can leave one cell's modulus a fifth too high. The moduli are Voigt's averages, an upper bound. Neighbours are counted within 1.32 times the cation's usual distance to its three nearest anions, and their means are over the cations. The mean bond length averages each kind of bond's median. The formation energy is from the elements' crystals and molecules, whose runs had their own cutoff and k-meshes, with no correction. The electrons' responses are plain r²SCAN's. The spectrum is of independent electrons on a finer mesh, with the empty bands raised by HSE06's shift. Tauc's line is fitted where α is 30,000 to 200,000 per cm, and no gap is given where it ends well below the cells' lowest transitions. The index is at 633 nm, from ε∞ in a finite field, with that spectrum's dispersion.", "check_against_measurements": {"summary": "Against measurements on dense films and bulk glasses of oxides and oxynitrides, this method's mean error, and its root-mean-square error in a change, were: density 1% low and 5% (45 cases); Young's modulus 18% low and 21% (29 cases); index 1% high and 3% (34 cases); dielectric constant κ 3% low and 37% (76 cases); Tauc gap 13% low and 23% (31 cases, and 1 with no value). Over amorphous materials of all sorts, they were 1% high and 2% for 50 bond lengths, and 1% high and 13% for 53 coordination numbers. No formation energy or thermal conductivity was compared.", "properties": {"density": {"bar": "met", "least_change_taken_as_resolved": "12%"}, "Young's modulus": {"bar": "missed, with an error in a change of 21% (23% among films), against a bar of 11% and 64% for predicting no change", "least_change_taken_as_resolved": "26%"}, "refractive index": {"bar": "missed, with an error in a change of 4.1% among films, against a bar of 3.5% and 19% for predicting no change", "least_change_taken_as_resolved": "7%"}, "dielectric constant κ": {"bar": "missed, with an error in a change of 37% (45% among films), against a bar of 15% and 90% for predicting no change", "least_change_taken_as_resolved": "45%"}, "Tauc gap": {"bar": "missed, with an error in a change of 23%, against a bar of 9% and 39% for predicting no change", "least_change_taken_as_resolved": "26%"}, "mean bond length": {"bar": "missed, with an error in a change of 2.7% among films, against a bar of 2% and 22% for predicting no change", "least_change_taken_as_resolved": "4%"}, "mean coordination number": {"bar": "missed, with an error in a change of 13% (15% among films), against a bar of 10% and 69% for predicting no change", "least_change_taken_as_resolved": "17%"}}}, "atoms_in_the_cell": {"Al": 26, "B": 2, "O": 62, "Si": 10}, "density_g_per_cm3": 2.842, "mean_coordination": 4.263, "mean_bond_length_angstrom": 1.745, "formation_energy_ev_per_atom": -3.065, "static_dielectric_constant": 6.941, "refractive_index": 1.611, "tauc_gap_ev": 5.822, "electronic_dielectric_constant": 2.562, "hse06_gap_between_levels_at_gamma_ev": 5.602, "failures": ["It gave no elastic constants. They came out unstable, which this method's noise can cause."], "structure_from_the_learned_potential": {"cubic_cell_side_angstrom": 10.53, "positions_angstrom": {"Al": [[3.555, 1.733, 9.475], [9.673, 2.871, 2.002], [0.166, 5.726, 5.055], [0.106, 1.24, 9.06], [9.572, 6.619, 9.54], [5.059, 2.15, 1.552], [5.786, 3.88, 3.47], [5.0, 1.144, 6.621], [9.493, 10.366, 1.314], [5.412, 10.022, 10.172], [5.489, 6.047, 6.513], [4.068, 8.071, 8.841], [6.89, 3.868, 0.641], [1.621, 4.933, 2.882], [3.945, 4.669, 10.048], [1.976, 6.52, 10.08], [1.21, 7.758, 7.334], [3.004, 8.792, 1.38], [8.064, 1.319, 7.225], [8.604, 0.652, 4.197], [5.894, 8.651, 6.978], [7.396, 7.865, 4.348], [0.157, 0.054, 5.969], [8.974, 3.468, 9.439], [2.468, 10.524, 7.725], [0.247, 7.446, 1.94]], "B": [[6.894, 10.504, 1.779], [9.611, 8.201, 5.499]], "O": [[8.932, 4.59, 2.734], [5.039, 3.928, 0.623], [4.074, 0.717, 8.049], [8.075, 7.0, 3.01], [3.054, 5.408, 2.079], [0.744, 6.975, 8.901], [5.362, 5.565, 3.309], [0.209, 8.717, 6.137], [4.629, 7.385, 7.278], [0.794, 3.771, 1.788], [6.191, 8.934, 3.729], [1.71, 7.563, 0.921], [0.298, 2.822, 9.939], [8.647, 3.103, 0.627], [4.021, 2.221, 5.672], [6.897, 9.897, 0.577], [1.88, 0.994, 9.064], [5.741, 0.483, 2.329], [8.902, 8.155, 9.079], [3.256, 6.835, 4.276], [7.069, 3.97, 4.669], [5.618, 9.025, 8.719], [9.244, 5.078, 8.977], [1.788, 0.471, 6.25], [4.107, 0.234, 4.074], [9.5, 0.108, 10.112], [2.807, 2.503, 0.421], [4.222, 7.792, 2.089], [2.1, 10.015, 2.236], [9.678, 6.455, 0.886], [1.563, 6.365, 6.255], [0.073, 1.213, 1.814], [10.372, 10.282, 7.955], [10.095, 8.957, 1.953], [9.142, 0.994, 5.898], [6.58, 2.979, 2.147], [6.24, 4.891, 7.537], [2.018, 1.743, 3.628], [6.639, 7.336, 5.904], [8.133, 0.193, 2.393], [9.718, 4.311, 5.246], [7.761, 10.279, 7.984], [0.523, 6.296, 3.273], [2.076, 4.745, 10.174], [6.386, 2.134, 7.283], [4.34, 2.749, 3.167], [4.92, 1.19, 10.516], [8.667, 9.018, 4.938], [0.032, 0.106, 4.108], [6.866, 0.91, 4.601], [4.115, 5.089, 5.99], [7.031, 3.366, 9.432], [5.465, 10.062, 6.037], [9.459, 6.879, 5.5], [9.2, 2.133, 8.297], [2.529, 8.746, 7.984], [3.693, 6.454, 9.617], [1.82, 4.63, 4.607], [9.042, 2.375, 3.607], [7.266, 5.551, 0.852], [4.374, 3.381, 8.743], [3.821, 9.172, 10.38]], "Si": [[8.391, 5.944, 1.887], [3.529, 1.738, 4.228], [5.979, 3.493, 8.208], [5.702, 10.388, 4.15], [1.13, 0.535, 2.97], [1.481, 3.374, 0.327], [8.595, 3.841, 4.237], [4.073, 6.431, 2.888], [9.037, 9.705, 8.785], [2.821, 5.716, 5.359]]}}, "structure_relaxed_by_dft": {"cubic_cell_side_angstrom": 10.526, "positions_angstrom": {"Al": [[3.552, 1.736, 9.475], [9.665, 2.87, 2.004], [0.169, 5.726, 5.047], [0.106, 1.246, 9.056], [9.566, 6.621, 9.537], [5.059, 2.148, 1.548], [5.784, 3.872, 3.473], [5.001, 1.143, 6.621], [9.487, 10.366, 1.311], [5.41, 10.013, 10.162], [5.492, 6.042, 6.507], [4.071, 8.06, 8.836], [6.888, 3.861, 0.643], [1.624, 4.926, 2.881], [3.939, 4.668, 10.056], [1.971, 6.519, 10.067], [1.21, 7.762, 7.327], [3.004, 8.786, 1.375], [8.059, 1.325, 7.213], [8.607, 0.636, 4.204], [5.885, 8.641, 6.972], [7.389, 7.857, 4.343], [0.166, 0.064, 5.971], [8.971, 3.465, 9.438], [2.47, 10.519, 7.727], [0.25, 7.444, 1.938]], "B": [[6.889, 10.497, 1.785], [9.602, 8.211, 5.483]], "O": [[8.919, 4.586, 2.736], [5.039, 3.917, 0.624], [4.073, 0.723, 8.049], [8.078, 7.011, 2.999], [3.066, 5.393, 2.087], [0.742, 6.969, 8.886], [5.373, 5.562, 3.319], [0.203, 8.722, 6.137], [4.625, 7.374, 7.271], [0.785, 3.77, 1.793], [6.177, 8.92, 3.731], [1.714, 7.555, 0.919], [0.292, 2.823, 9.934], [8.641, 3.1, 0.626], [4.034, 2.228, 5.669], [6.893, 9.894, 0.576], [1.879, 0.994, 9.066], [5.737, 0.484, 2.341], [8.9, 8.157, 9.079], [3.262, 6.835, 4.275], [7.063, 3.95, 4.678], [5.621, 9.018, 8.71], [9.233, 5.078, 8.985], [1.802, 0.472, 6.246], [4.096, 0.234, 4.08], [9.499, 0.114, 10.109], [2.804, 2.503, 0.424], [4.225, 7.786, 2.081], [2.112, 10.019, 2.231], [9.679, 6.451, 0.886], [1.56, 6.379, 6.243], [0.072, 1.215, 1.813], [10.371, 10.29, 7.948], [10.11, 8.962, 1.943], [9.15, 0.998, 5.896], [6.579, 2.974, 2.15], [6.248, 4.889, 7.529], [2.011, 1.753, 3.623], [6.64, 7.332, 5.902], [8.134, 0.184, 2.401], [9.717, 4.31, 5.248], [7.759, 10.281, 7.969], [0.529, 6.295, 3.267], [2.069, 4.748, 10.185], [6.383, 2.134, 7.283], [4.338, 2.744, 3.164], [4.917, 1.184, 10.514], [8.655, 9.031, 4.92], [0.035, 0.105, 4.108], [6.868, 0.9, 4.614], [4.116, 5.082, 5.99], [7.026, 3.365, 9.43], [5.453, 10.054, 6.034], [9.45, 6.884, 5.471], [9.192, 2.136, 8.293], [2.53, 8.746, 7.984], [3.692, 6.445, 9.613], [1.82, 4.628, 4.605], [9.042, 2.367, 3.608], [7.257, 5.549, 0.851], [4.368, 3.384, 8.743], [3.821, 9.164, 10.369]], "Si": [[8.386, 5.945, 1.882], [3.521, 1.742, 4.23], [5.976, 3.493, 8.205], [5.693, 10.378, 4.153], [1.13, 0.535, 2.966], [1.473, 3.372, 0.334], [8.593, 3.832, 4.243], [4.083, 6.427, 2.887], [9.033, 9.708, 8.779], [2.821, 5.716, 5.36]]}}, "run_times": ["melt and quench on the learned potential PET-MAD-S 1.6 (with VASP's single points, to correct its pressure), 6 runs (97 to 100 atoms): 6,374 to 7,388 s each on 4 vCPUs (AMD EPYC).", "r²SCAN+rVV10 relaxation in VASP, 6 runs (97 to 100 atoms): 262 to 506 s each on 16 vCPUs (AMD EPYC).", "r²SCAN response to a field in VASP, 4 runs (97 to 100 atoms): 882 to 935 s each on 16 vCPUs (AMD EPYC).", "r²SCAN+rVV10 force constants in VASP, 4 runs (97 to 100 atoms): 453 to 710 s each on 16 vCPUs (AMD EPYC).", "r²SCAN+rVV10 elastic constants in VASP, 5 runs (97 to 100 atoms): 569 to 1,388 s each on 16 vCPUs (AMD EPYC).", "HSE06 levels in VASP, 4 runs (97 to 100 atoms): 66 to 125 s each on 16 vCPUs (AMD EPYC, Intel Xeon).", "r²SCAN optical spectrum in VASP, 4 runs (97 to 100 atoms): 337 to 687 s each on 16 vCPUs (AMD EPYC).", "r²SCAN+rVV10 elastic constants in VASP, with no result: 743 s on 16 vCPUs (AMD EPYC)."]}